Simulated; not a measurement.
{"formula": "MnP", "space_group": "Pnma", "property": "Bader charges", "method": {"name": "r²SCAN, with Bader's analysis of the density", "program": "our DFT code", "known_error": "In our tests on over 100 crystals, our DFT code's and VASP's mean charges of an element differed by 0.01 e in the median, and by about 0.3 e at most, in perchlorates, where our DFT code's match a calculation with all the electrons."}, "notes": ["A Bader charge is not an oxidation state: in a salt it's usually smaller, and in an alloy it also counts how the atoms share the space.", "Our own script averages the atoms' charges, and gives any maximum of the density on a bond between two like atoms of a non-metal or metalloid to those atoms.", "Electrons between the atoms, as in an electride, count as an atom's unless the density has a maximum there.", "The remaining notes are on the crystal's structure and ground state.", "r²SCAN can give a metal moments that are too large, or that the real one lacks, and can choose the wrong order."], "caution": "The crystal's structure or ground state is in some doubt; see the notes after the results.", "structure": {"cell": {"a": 5.223, "b": 3.216, "c": 5.877}, "sites": [["Mn", "4c", 0.0037, 0.25, 0.1969], ["P", "4c", 0.1868, 0.25, 0.57]], "relaxed_in": "r²SCAN", "starting_structure": "a measured one from the Crystallography Open Database"}, "values": {"mean_charges_e": {"Mn": 0.71, "P": -0.71}, "mean_basin_volumes_Å3": {"Mn": 9.5, "P": 15.1}}, "ground_state": {"method": "r²SCAN", "program": "our DFT code", "energy_above_hull_meV_per_atom": 0, "magnetic_order": "antiferromagnetic"}, "notes_on_the_results": {"notes": ["The remaining notes are on the crystal's structure and ground state.", "In its magnetic order, a distortion shifts atoms by up to 0.02 Å, which is averaged out in the structure that is given."]}, "run_times": {"this_property": ["Our DFT code, r²SCAN single point with Bader charges (16 atoms, 450 k-points, spin-polarised): 43 s on 16 vCPUs (AMD EPYC)."]}}